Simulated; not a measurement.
{"formula": "Co(SO4)2", "space_group": "C2/m", "property": "lattice thermal conductivity", "of": {"temperature_K": 300}, "method": {"name": "the phonons' Boltzmann equation with three-phonon, four-phonon and isotope scattering but none by spins, and wave-like tunnelling between branches, on forces from r²SCAN+U+rVV10", "program": "The DFT code, and phono3py 4.13, with our own scripts for the force constants, the four-phonon rates and the isotopes' scattering", "known_error": "In our test of r²SCAN+rVV10 near 300 K on 14 crystals of layers or chains, and none of molecules, it was typically a factor of 1.4 from the measured value, and mostly too high. None of those was a metal or a magnet, or held hydrogen. Our first tests had four-phonon rates from the quartic constants alone. With this record's method, on r²SCAN's or r²SCAN+rVV10's forces from the DFT code, 68 crystals' conductivities near 300 K lay a median of 12% above their measured values, and missed them by a factor of 1.3 on average. Most of those have no molecular ion."}, "notes": ["The crystal is taken as perfectly ordered, and any mixing of its elements on one kind of site, as in a solid solution, would usually lower the conductivity, and greatly if their masses differ widely.", "The conductivity is a mean over directions, for the perfect lattice as it is at 0 K, whether or not that survives to this temperature.", "The force constants were fitted to the forces in 58 randomly displaced supercells, with Born charges found by perturbation theory with PBEsol+U, on the crystal as relaxed in that, with a U of 3.32 eV on Co.", "Across weak bonds the value is the least sure: in three layered crystals, other random supercells moved it by 11 to 24%, and the ratio of the best direction to the worst by up to 37%.", "The forces are those of the antiferromagnetic state that was calculated, at 0 K. Heat that the spins carry is left out, and so is their scattering of phonons. That scattering would lower the lattice's part, above all where the spins are disordered. In our test at 300 K, MnF₂, MnO and MnTe, and NiO and Fe₂O₃ with a U, came out at 0.7 to 1.4 times their measured conductivities, but Cr₂O₃ at 3.4 times.", "The strongest bonds set the cubic forces' share, which says little of a loosely held atom.", "The carriers' medians are weighted by the heat that each mode carries, and that of the free path needn't be the product of the other two. These medians follow whichever modes still carry the heat, so more scattering can raise them.", "The carriers' speed along a direction is only its part that way, and the figures that name no direction are of the mean.", "Branches are counted from the lowest at each wavevector.", "The phonons' mesh has 770 wavevectors, and a listed mode's share of the heat is that of all its equivalent wavevectors together. The modes nearest Γ also stand for the longer waves that the mesh misses, so their shares, and those of the lowest frequencies, depend on the mesh. The four-phonon rates are sampled at random, so the lifetime and share of a mode that is scattered mostly that way can be far off.", "Tunnelling between branches is in the conductivity, and is left out of the shares of the heat and of the medians.", "An element's sites are numbered in the order in which the structure lists them.", "The heat capacity and the diffusivity too are the vibrations' alone.", "Wavevectors q are in the reciprocal axes of the conventional cell.", "The remaining notes are on the crystal's structure and ground state.", "In our tests on oxides, the gap in r²SCAN with a U missed measured ones by 0.5 eV on average, and was about as often too wide as too narrow.", "r²SCAN+U+rVV10 can choose the wrong magnetic order, or give one to a crystal that really has none."], "caution": "Some of these results are doubtful; see the notes after them.", "values": {"conductivity_W_per_m_K": 6.2, "conductivity_by_axis_W_per_m_K": {"a": 1.5, "b": 0.68, "c": 17}, "principal_conductivities_W_per_m_K": [0.68, 1.0, 17], "isotopically_pure_conductivity_W_per_m_K": 6.2, "conductivity_in_100_nm_grains_W_per_m_K": 5.1, "conductivity_by_axis_within_one_100_nm_grain_W_per_m_K": {"a": 1.2, "b": 0.6, "c": 14}, "frequency_below_which_heat_is_carried_in_100_nm_grains_cm-1": {"50%": 98, "90%": 329}, "percent_of_heat_by_the_lowest_three_branches_in_100_nm_grains": 49, "lattice_thermal_diffusivity_mm2_per_s": 2.9, "isochoric_heat_capacity_MJ_per_m3_K": 2.15, "heat_carriers": {"median_free_path_nm": 15, "median_speed_km_per_s": 3.1, "median_lifetime_ps": 3.4, "percent_of_heat_capacity_that_carries_half_the_heat": 3.5}, "heat_carriers_along_the_best_direction": {"median_speed_km_per_s": 3.6, "median_lifetime_ps": 3.2, "percent_of_heat_capacity_that_carries_half_the_heat": 2.8}, "heat_carriers_along_the_worst_direction": {"median_speed_km_per_s": 1.1, "median_lifetime_ps": 4.8, "percent_of_heat_capacity_that_carries_half_the_heat": 0.84}, "frequency_below_which_heat_is_carried_cm-1": {"50%": 81, "90%": 311}, "percent_of_heat_by_frequency_cm-1": {"0 to 50": 18, "50 to 100": 39, "100 to 150": 17, "150 to 200": 11, "200 to 250": 4, "250 to 300": 2, "300 to 350": 3, "350 to 400": 1, "400 to 450": 0, "450 to 500": 1, "over 500": 4}, "percent_of_heat_by_branch": {"1": 14, "2": 14, "3": 26, "4": 15, "5": 7, "6": 6, "7 to 33": 18}, "modes_that_carry_the_most_heat": [{"branch": 3, "at": "q = (0, 1/7, 1/11)", "equivalent_wavevectors": 4, "frequency_cm-1": 52, "speed_km_per_s": 6.9, "lifetime_ps": 12, "percent_of_heat": 2.8}, {"branch": 3, "at": "q = (0, 0, 1/11)", "equivalent_wavevectors": 2, "frequency_cm-1": 50, "speed_km_per_s": 7.2, "lifetime_ps": 17, "percent_of_heat": 2.5}, {"branch": 3, "at": "q = (1/5, 1/7, −1/11)", "equivalent_wavevectors": 4, "frequency_cm-1": 53, "speed_km_per_s": 6.5, "lifetime_ps": 11, "percent_of_heat": 2.2}, {"branch": 3, "at": "q = (1/5, 0, −1/11)", "equivalent_wavevectors": 2, "frequency_cm-1": 51, "speed_km_per_s": 6.8, "lifetime_ps": 16, "percent_of_heat": 2.1}, {"branch": 3, "at": "q = (1/5, 1/7, 1/11)", "equivalent_wavevectors": 4, "frequency_cm-1": 57, "speed_km_per_s": 6.5, "lifetime_ps": 7.1, "percent_of_heat": 1.3}, {"branch": 3, "at": "q = (0, 2/7, 1/11)", "equivalent_wavevectors": 4, "frequency_cm-1": 56, "speed_km_per_s": 6.2, "lifetime_ps": 6.6, "percent_of_heat": 1.0}, {"branch": 3, "at": "q = (2/5, 1/7, −1/11)", "equivalent_wavevectors": 4, "frequency_cm-1": 60, "speed_km_per_s": 5.7, "lifetime_ps": 7.6, "percent_of_heat": 1.0}, {"branch": 3, "at": "q = (1/5, 0, 1/11)", "equivalent_wavevectors": 2, "frequency_cm-1": 56, "speed_km_per_s": 6.6, "lifetime_ps": 8.9, "percent_of_heat": 0.9}], "heat_capacity_weighted_anharmonic_linewidth_percent_of_frequency": 1.5, "cubic_forces_at_classical_thermal_displacements_percent_of_harmonic": 14, "four_phonon_percent_of_heat_carrying_phonons_scattering": 19, "tunnelling_percent_of_conductivity": 3}, "structure": {"cell": {"a": 9.057, "b": 6.749, "c": 4.431, "beta": 99.01}, "sites": [["Co", "2a", 0, 0, 0], ["S", "4i", 0.195, 0, 0.6532], ["O", "4i", 0.1683, 0, 0.3095], ["O", "4i", 0.3521, 0, 0.7473], ["O", "8j", 0.1101, 0.1693, 0.7747]], "relaxed_in": "r²SCAN+U+rVV10 (U = 2.3 eV on Co)", "starting_structure": "a calculated one from the Alexandria database"}, "ground_state": {"method": "r²SCAN+U+rVV10", "program": "dft", "energy_above_hull_meV_per_atom": 150, "magnetic_order": "antiferromagnetic"}, "notes_on_the_results": {"notes": ["The isotopes' scattering is by Tamura's formula, with each atom's density of modes from our own sum over 30,303 wavevectors, in place of phono3py's widths.", "The four-phonon rates are our own sum of the golden rule. Beside the quartic constants, their amplitude has the cubic ones in second order, which cancel much of the quartic term where stiff bonds swing.", "Resonances, which the three-phonon rates already count, are subtracted from the four-phonon ones, and a rate that then falls below zero is set to zero.", "The direction of the lowest principal value lies along b.", "The conductivity would be 36% higher without four-phonon scattering, and 17% lower in the relaxation-time approximation.", "Our own correction for the longest sound waves, which phono3py's mesh samples poorly, gives 6% of the conductivity.", "The grains' walls are taken to scatter every phonon. The conductivity in grains includes 0.19 W/(m K) of tunnelling, which was calculated again with the walls' scattering added to the modes' widths. The values by axis within one grain include tunnelling.", "Tunnelling isn't calculated again for the mean values without four-phonon scattering and with one isotope of each element, but is held at 0.19 W/(m K).", "By the fitted force constants, the lowest optical mode at Γ is 74 cm⁻¹, moving the atoms mostly along b, with 75% of its kinetic energy on O (46% on O2 and 21% on O3) and 25% on S; and the lowest mode of the waves that double the cell, at q = (1/2, 1/2, 0), is 22 cm⁻¹, with 50% of its kinetic energy on O (25% on O3 and 13% on O1), 26% on S and 24% on Co. Under 40 cm⁻¹ the fit can be off by tens of cm⁻¹, and can hide a weak instability. A mode can be low because its atoms are heavy, so these shares needn't show which atom is held most loosely.", "In its harmonic spectrum, by frozen waves, a mode at Γ or on the zone's boundary is too soft, beside the calculation's noise, to be sure of its frequency or that it's real.", "The remaining notes are on the crystal's structure and ground state.", "The crystal's relaxation moved far from the starting structure."]}, "run_times": {"this_property": ["Drawing of randomly displaced supercells: 2 s on 4 vCPUs (AMD EPYC).", "r²SCAN+U+rVV10 single point, 68 runs (spin-polarised): from 25 s (66 atoms, 2×2×2 k-mesh) to 96 s (110 atoms, 12 k-points) on 16 vCPUs, summing to 53 min.", "PBEsol+U single point, 4 runs (22 atoms, spin-polarised): from 12 s (32 k-points) to 20 s (24 k-points, light settings) on 4 vCPUs (AMD EPYC), summing to 60 s.", "PBEsol+U search for the lowest filling of the orbitals, 2 runs (22 atoms, spin-polarised, light settings): 6 s (9 k-points) and 50 s (16 k-points) on 4 vCPUs (AMD EPYC).", "PBEsol+U relaxation, 3 runs (22 atoms, spin-polarised): from 9 s (30 k-points, 2 steps) to 34 s (32 k-points, 20 steps) on 16 vCPUs (AMD EPYC), summing to 58 s.", "PBEsol+U single point with band energies, 3 runs (22 atoms, 120 k-points, spin-polarised): from 12 s (bands at 15 k-points) to 26 s (bands at 87 k-points) on 16 vCPUs (AMD EPYC), summing to 53 s.", "PBEsol+U DFPT permittivity and Born charges with their ground state (22 atoms, 72 k-points, further k-points of its own for the field's response, spin-polarised): 42 s on 16 vCPUs (AMD EPYC).", "phono3py and our own script, phonon Boltzmann transport with three-phonon scattering and randomly sampled four-phonon processes, after a fit of force constants to given forces (11 atoms, 770 three-phonon q-points): 14 min on 16 vCPUs (AMD EPYC).", "Together these used 19 vCPU-hours."]}}